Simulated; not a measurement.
{"formula": "YNiIn6", "space_group": "P4/mmm", "property": "relaxed structure and formation energy", "method": {"name": "r²SCAN", "program": "dft", "known_error": "On alloys and other crystals with few anions or none in our tests, it missed measured formation enthalpies by 0.05 eV per atom and volumes by 1.5% on average. Its competing phases and elements may have used any of our builds. Put on one zero, their energies agreed within 0.13 meV per atom in nine of ten, but about one magnetic run in fifty ended in another state."}, "notes": ["The hull is built from a list of measured and predicted phases of these elements, in the same method. Most of those were relaxed by a learned potential and then loosely by DFT, which in a few left the potential's cell as it was.", "In our tests the cohesive energies of 22 transition metals missed by 0.4 eV per atom on average, and a compound carries its elements' errors in proportion.", "The states at the Fermi level are averaged over about 0.1 eV.", "A label such as In1 counts that element's sites, in the structure's order.", "The formation energy is relative to hcp Y (ferromagnetic in r²SCAN, unlike the real metal; the moments lower that metal by about 40 meV per Y atom), ferromagnetic fcc Ni and tetragonal In.", "Our list of phases has no other structure of this formula, so none was compared."], "values": {"formation_energy_eV_per_atom": -0.206, "energy_above_hull_meV_per_atom": 134, "cohesive_energy_eV_per_atom": 3.1, "band_gap_eV": 0.0, "states_at_fermi_level_per_eV_per_atom": 0.35, "unenhanced_sommerfeld_coefficient_mJ_per_K2_per_mol_of_atoms": 0.83, "density_g_per_cm3": 7.35, "volume_Å3_per_atom": 23.64, "magnetic_order": "none", "dimensions_of_bonding": 3, "is_polar": false, "nearest_neighbours_Å": {"Ni–In": 2.68, "In–In": 2.74, "Y–In": 3.4}, "neighbours": {"Y": "16 In (8 at 3.40 and 8 at 4.01 Å)", "Ni": "8 In at 2.68 Å [cube]", "In1": "5 In (1 at 2.74 and 4 at 2.96 Å) and 4 Y at 3.40 Å", "In2": "2 Ni at 2.68 Å (110° apart), 7 In (2 at 2.96, 1 at 3.05 and 4 at 3.11 Å) and 2 Y at 4.01 Å"}, "lowest_mixture_of_other_formulas": [{"formula": "Y2NiIn8", "space_group": "P4/mmm", "share_of_atoms": 0.688, "formation_energy_eV_per_atom": -0.44, "structure_is_from": "OQMD"}, {"formula": "Ni3In7", "space_group": "Im-3m", "share_of_atoms": 0.208, "formation_energy_eV_per_atom": -0.183, "structure_is_from": "the Materials Project"}, {"formula": "In", "share_of_atoms": 0.104}], "energy_above_that_mixture_meV_per_atom": 134}, "structure": {"cell": {"a": 4.402, "c": 9.758}, "sites": [["Y", "1a", 0, 0, 0], ["Ni", "1b", 0, 0, 0.5], ["In", "2h", 0.5, 0.5, 0.1403], ["In", "4i", 0, 0.5, 0.3435]], "relaxed_in": "r²SCAN", "before_relaxation": {"source": "a guess, made by putting other elements into a known structure and scaling its cell", "space_group": "P4/mmm", "cell": {"a": 4.619, "c": 9.023}, "sites": [["Y", "1a", 0, 0, 0], ["Ni", "1b", 0, 0, 0.5], ["In", "2h", 0.5, 0.5, 0.1505], ["In", "4i", 0, 0.5, 0.3409]]}}, "notes_on_the_results": {"notes": ["DFT reaches this structure both by itself and after a learned potential has taken the relaxation's first steps. No distortion of lower symmetry was looked for, except any that an order of spins or orbitals brings, so the crystal may be unstable against one.", "No lower state came from starting with parallel or opposed spins."]}, "run_times": {"relaxation_and_ground_state": ["The learned potential PET-OMat, first guess at the structure, which DFT may not use (8 atoms): 12 s on 4 vCPUs (AMD EPYC).", "r²SCAN single point, 11 runs: from 8 s (8 atoms, 192 k-points, light settings) to 28 s (16 atoms, 100 k-points, spin-polarised, light settings) on 4 vCPUs (AMD EPYC), summing to 2.5 min.", "r²SCAN single point (16 atoms, 128 k-points, spin-polarised, light settings): 17 s on 16 vCPUs (AMD EPYC).", "r²SCAN relaxation, 3 runs (8 atoms): from 10 s (72 k-points, 2 steps) to 20 s (196 k-points, 7 steps) on 4 vCPUs (AMD EPYC), summing to 46 s.", "r²SCAN relaxation (8 atoms, 486 k-points, 5 steps): 12 s on 16 vCPUs (AMD EPYC).", "r²SCAN single point with band energies (8 atoms, 256 k-points, bands at 126 k-points): 19 s on 4 vCPUs (AMD EPYC).", "Together these used 23 vCPU-minutes."]}}